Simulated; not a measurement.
{"formula": "ZrB12", "space_group": "Fm-3m", "property": "the elastic constants, and the bulk, shear and Young's moduli", "method": {"name": "small strains, starting from the crystal as relaxed in vdW-DF3-opt2", "program": "VASP 6.6.1", "run_in": "vdW-DF3-opt2", "as_run": ["VASP strained the relaxed crystal, in vdW-DF3-opt2."], "in_general": "The cell is strained slightly along each independent direction, its atoms are relaxed, and the elastic constants are read from the stresses, in the ground state's own method and magnetic order. The moduli are Hill's means for a dense polycrystal at 0 K. They say how a perfect crystal gives at first, and nothing of when it yields or breaks. Our DFT code, VASP or ABINIT gives the forces and stresses, and our own scripts fit the constants to them. Outside our DFT code they also relax the atoms, and they correct VASP's stress for its cutoff."}, "notes": ["VASP strained the relaxed crystal, in vdW-DF3-opt2."], "structure": {"cell": {"a": 7.384}, "sites": [["Zr", "4a", 0, 0, 0], ["B", "48i", 0.5, 0.1697, 0.1697]], "relaxed_in": "vdW-DF3-opt2", "starting_structure": "a measured one from the Crystallography Open Database"}, "values": {"bulk_modulus_in_GPa": 237, "shear_modulus_in_GPa": 207, "Young's_modulus_in_GPa": 481}, "notes_on_the_results": {"notes": ["Elastic constants in GPa (atoms relaxed under strains of about 2%): C₁₁ = 440, C₁₂ = 135, C₄₄ = 254.", "A polycrystal, by Hill's mean: bulk modulus 237 GPa, shear modulus 207 GPa, Young's modulus 481 GPa, Poisson's ratio 0.16."]}, "run_times": {"this_calculation": ["The learned potential PET-OMat, finite-difference Hessian to precondition DFT's relaxation, 2 runs (13 atoms): 11 s each on 4 vCPUs (AMD EPYC).", "VASP, vdW-DF3-opt2 relaxation in a fixed cell for the elastic constants, 2 runs (13 atoms, 11×11×11 k-mesh, 3 steps): 5.1 min each on 16 vCPUs.", "Together these used 2.7 vCPU-hours."]}}